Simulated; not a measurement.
{"formula": "YMgRh", "space_group": "Pnma", "property": "relaxed structure and formation energy", "method": {"name": "r²SCAN", "program": "dft", "known_error": "On alloys and other crystals with few anions or none in our tests, it missed measured formation enthalpies by 0.05 eV per atom and volumes by 1.5% on average. Its competing phases and elements may have used any of our builds. Put on one zero, their energies agreed within 0.13 meV per atom in nine of ten, but about one magnetic run in fifty ended in another state."}, "notes": ["A learned potential took the relaxation's first steps, and DFT finished it. No distortion of lower symmetry was looked for, except any that an order of spins or orbitals brings, so the crystal may be unstable against one.", "The hull is built from a list of measured and predicted phases of these elements, in the same method. Most of those were relaxed by a learned potential and then loosely by DFT, which in a few left the potential's cell as it was.", "In our tests the cohesive energies of 22 transition metals missed by 0.4 eV per atom on average, and a compound carries its elements' errors in proportion.", "The states at the Fermi level are averaged over about 0.1 eV.", "The formation energy is relative to hcp Y (ferromagnetic in r²SCAN, unlike the real metal; the moments lower that metal by about 40 meV per Y atom), hcp Mg and fcc Rh."], "caution": "Some of these results are doubtful; see the notes after them.", "structure": {"cell": {"a": 7.057, "b": 4.094, "c": 8.539}, "sites": [["Y", "4c", 0.0362, 0.25, 0.176], ["Mg", "4c", 0.1362, 0.25, 0.5574], ["Rh", "4c", 0.252, 0.25, 0.8689]], "relaxed_in": "r²SCAN", "before_relaxation": {"source": "a calculated one from the Alexandria database", "space_group": "Pnma", "cell": {"a": 7.093, "b": 4.121, "c": 8.555}, "sites": [["Y", "4c", 0.038, 0.25, 0.1756], ["Mg", "4c", 0.1362, 0.25, 0.5587], ["Rh", "4c", 0.2514, 0.25, 0.87]]}}, "values": {"formation_energy_eV_per_atom": -0.664, "energy_above_hull_meV_per_atom": 0, "cohesive_energy_eV_per_atom": 4.42, "band_gap_eV": 0.0, "states_at_fermi_level_per_eV_per_atom": 0.49, "unenhanced_sommerfeld_coefficient_mJ_per_K2_per_mol_of_atoms": 1.16, "density_g_per_cm3": 5.82, "volume_Å3_per_atom": 20.56, "magnetic_order": "none", "dimensions_of_bonding": 3, "is_polar": false, "nearest_neighbours_Å": {"Mg–Rh": 2.72, "Y–Rh": 2.91}, "neighbours": {"Y": "5 Rh (2 at 2.91, 2 at 3.02 and 1 at 3.03 Å), 6 Mg at 3.25 to 3.46 Å and 4 Y (2 at 3.67 and 2 at 3.75 Å)", "Mg": "4 Rh (2 at 2.72 and 2 at 2.78 Å), 2 Mg at 2.97 Å and 6 Y at 3.25 to 3.46 Å [distorted cuboctahedron]", "Rh": "4 Mg (2 at 2.72 and 2 at 2.78 Å) and 5 Y (2 at 2.91, 2 at 3.02 and 1 at 3.03 Å)"}, "lowest_mixture_of_other_formulas": [{"formula": "Y2MgRh2", "space_group": "Immm", "share_of_atoms": 0.741, "formation_energy_eV_per_atom": -0.747, "structure_is_from": "Alexandria"}, {"formula": "YMg5Rh", "space_group": "Cmcm", "share_of_atoms": 0.259, "formation_energy_eV_per_atom": -0.291, "structure_is_by_analogy": true}], "energy_above_that_mixture_meV_per_atom": -36}, "notes_on_the_results": {"notes": ["Learned potentials relaxed some other structures of this formula and put them higher, and DFT didn't calculate them, so one may still be lower. Of those with another symmetry than this one, the nearest is in space group P-62m, and is estimated to lie about 10 meV per atom higher.", "The relaxed crystal is itself among the listed phases, one built by analogy with a form of NdMgRh.", "No lower state came from starting with parallel or opposed spins."]}, "run_times": {"relaxation_and_ground_state": ["The learned potential PET-MAD, first guess at the structure, which DFT may not use (12 atoms): 14 s on 4 vCPUs (AMD EPYC).", "r²SCAN single point, 8 runs (12 atoms): from 10 s (120 k-points, light settings) to 32 s (120 k-points, spin-polarised, light settings) on 4 vCPUs (AMD EPYC), summing to 2.7 min.", "r²SCAN single point, 4 runs: from 9 s (12 atoms, 360 k-points) to 26 s (24 atoms, 72 k-points, spin-polarised, light settings) on 16 vCPUs (AMD EPYC), summing to 67 s.", "r²SCAN relaxation (12 atoms, 168 k-points, 5 steps): 11 s on 16 vCPUs (AMD EPYC).", "r²SCAN single point with band energies (12 atoms, 168 k-points, bands at 186 k-points): 12 s on 16 vCPUs (AMD EPYC).", "Together these used 36 vCPU-minutes."]}}